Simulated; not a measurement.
{"formula": "Ag3InHfTe4", "space_group": "P-43m", "property": "band gap", "method": {"name": "HSE06, without phonons or spin–orbit coupling, but for the values that name the coupling", "program": "dft", "known_error": "In our tests on nine compounds of Cu with an early transition metal, HSE06 was usually too wide, by 0.3 eV on average, and in two such oxides of Ag it was within 0.25."}, "notes": ["The change that spin–orbit coupling makes to the gap is from HSE06 made self-consistent with it."], "structure": {"cell": {"a": 6.733}, "sites": [["Ag", "3c", 0, 0.5, 0.5], ["In", "1a", 0, 0, 0], ["Hf", "1b", 0.5, 0.5, 0.5], ["Te", "4e", 0.2669, 0.2669, 0.2669]], "relaxed_in": "r²SCAN+rVV10", "starting_structure": "a calculated one from the Open Quantum Materials Database"}, "values": {"band_gap_eV": 2.07, "gap_type": "direct", "valence_top_at": "X", "conduction_bottom_at": "X", "least_direct_gap_eV": 2.07, "band_gap_with_spin_orbit_eV": 2.04, "least_direct_gap_with_spin_orbit_eV": 2.04}, "ground_state": {"method": "r²SCAN+rVV10", "program": "dft", "energy_above_hull_meV_per_atom": 187, "band_gap_eV": 1.66, "band_gap_with_spin_orbit_eV": 1.63, "magnetic_order": "none"}, "run_times": {"this_property": ["HSE06 single point with band energies, 2 runs (9 atoms): 17 s (3×3×3 k-mesh, bands at 2 k-points) and 18 s (32 k-points, bands at 1 k-point) on 16 vCPUs (AMD EPYC).", "HSE06+SOC single point with band energies (9 atoms, 3×3×3 k-mesh, bands at 2 k-points): 64 s on 32 vCPUs (AMD EPYC).", "Together these used 43 vCPU-minutes."]}}